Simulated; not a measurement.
{"formula": "C18H20Cl6N2O2Pt", "space_group": "P-1", "property": "band gap", "method": {"name": "HSE06, without phonons or spin–orbit coupling, but for the values that name the coupling", "program": "dft", "known_error": ""}, "notes": ["If this gap lies between the filled and the empty d levels of Pt, excitations within that shell can absorb light far below it.", "The change that spin–orbit coupling makes to the gap is from HSE06 made self-consistent with it.", "Coordinates of k are in the reciprocal axes of the conventional cell."], "structure": {"cell": {"a": 7.037, "b": 7.994, "c": 10.629, "alpha": 80.38, "beta": 68.76, "gamma": 79.21}, "sites": [["N", "2i", 0.359, 0.4954, 0.2812], ["H", "2i", 0.1129, 0.4251, 0.7426], ["H", "2i", 0.1317, 0.1973, 0.6034], ["H", "2i", 0.1689, 0.7187, 0.7529], ["H", "2i", 0.2227, 0.1048, 0.3714], ["H", "2i", 0.3159, 0.9043, 0.5429], ["H", "2i", 0.2998, 0.3008, 0.9555], ["H", "2i", 0.3767, 0.3072, 0.1668], ["H", "2i", 0.4078, 0.8013, 0.3168], ["H", "2i", 0.4313, 0.573, 0.1922], ["H", "2i", 0.486, 0.8009, 0.0542], ["Pt", "1a", 0, 0, 0], ["C", "2i", 0.1753, 0.5085, 0.6505], ["C", "2i", 0.1956, 0.2812, 0.5115], ["C", "2i", 0.207, 0.6713, 0.6558], ["C", "2i", 0.2248, 0.4468, 0.524], ["C", "2i", 0.247, 0.2292, 0.3851], ["C", "2i", 0.2894, 0.7776, 0.5354], ["C", "2i", 0.3081, 0.5561, 0.4039], ["C", "2i", 0.3312, 0.3403, 0.2695], ["C", "2i", 0.34, 0.722, 0.4101], ["O", "2i", 0.4386, 0.3143, 0.9473], ["Cl", "2i", 0.0467, 0.7012, 0.0147], ["Cl", "2i", 0.1802, 0.9851, 0.1486], ["Cl", "2i", 0.3055, 1.0048, 0.8146]], "relaxed_in": "r²SCAN+rVV10", "starting_structure": "a measured one from the Crystallography Open Database"}, "values": {"band_gap_eV": 3.35, "gap_type": "indirect", "valence_top_at": "zone-boundary point k = (0, 0.5, 0.5)", "conduction_bottom_at": "zone-boundary point k = (0, 0, 0.5)", "least_direct_gap_eV": 3.38, "least_direct_gap_at": "Γ", "band_gap_with_spin_orbit_eV": 3.38, "least_direct_gap_with_spin_orbit_eV": 3.42}, "ground_state": {"method": "r²SCAN+rVV10", "program": "dft", "energy_above_hull_meV_per_atom": 150, "band_gap_eV": 2.44, "band_gap_with_spin_orbit_eV": 2.28, "magnetic_order": "none"}, "run_times": {"this_property": ["HSE06 single point with band energies (49 atoms, 18 k-points, bands at 7 k-points): 37 s on 32 vCPUs (Intel Xeon).", "HSE06 single point with band energies (49 atoms, 12 k-points, bands at 3 k-points): 33 s on 16 vCPUs (Intel Xeon).", "HSE06+SOC single point with band energies (49 atoms, 12 k-points, bands at 3 k-points): 2.6 min on 32 vCPUs (Intel Xeon).", "Together these used 1.9 vCPU-hours."]}}